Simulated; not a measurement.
{"formula": "RuO3", "space_group": "P6_322", "property": "optical response and colour of a metal", "method": {"name": "r²SCAN", "program": "dft", "known_error": "In our tests on 21 metals, its reflectance near 633 nm missed the measured one by 4 percentage points in the median, but by 19 to 28 in copper, TiN and AuAl₂, and in an earlier test by 38 in VN."}, "notes": ["The spectrum is that of independent particles, without local fields or spin–orbit coupling. The free electrons' damping isn't calculated, but taken as 0.1 eV. The transitions between bands are smeared by 0.1 eV, and their lifetimes, which would smooth peaks and dips, are left out.", "A reflectance is a flat surface's at normal incidence, and the colour is that of its mirror reflection in daylight. They and ε are means over polarisations. The film is free-standing and has that mean ε, and the sunlight is AM1.5G. The sphere is far smaller than the wavelength, and a value for a range is a mean over photon energy. The dip is the lowest clear local minimum from 390 to 750 nm, and its place is only rough.", "Correlation, which makes the electrons of a narrow d band heavier, is left out, so the real plasma energies are probably lower.", "The lowest plasmon is taken as the first energy at which ε₁ rises through zero with an ε₂ under 2, or under 5 if that zero is sharp. The strongest peak of energy loss can lie far higher."], "values": {"unscreened_plasma_energy_of_free_electrons_eV": 2.41, "least_unscreened_plasma_energy_over_polarisations_eV": 1.95, "polarisation_of_plasmon_and_onset": "along c", "lowest_plasmon_eV": 4.09, "interband_onset_eV": null, "width_of_clear_window_above_plasmon_eV": 0.0, "reflectance_percent": {"450 nm": 56, "550 nm": 48, "633 nm": 56, "650 nm": 58}, "permittivity_at_633_nm": {"ε1": -5.0, "ε2": 12}, "dip_in_reflectance": {"wavelength_nm": 560, "reflectance_percent": 47}, "interband_ε2": {"0.5 eV": 85, "0.75 eV": 59, "1 eV": 45, "1.25 eV": 24, "1.5 eV": 22, "2 eV": 12, "3 eV": 9.5, "5 eV": 2.6}, "plasmonic_quality_−ε1/ε2_at_633_nm": 0.4, "colour_CIELAB": {"L*": 76, "a*": 4, "b*": -5, "C*": 7}, "sunlight_absorbed_by_an_opaque_piece_percent": 39, "daylight_through_a_10_nm_film_percent": 33, "width_of_hyperbolic_range_eV": 0.0, "absorption_of_a_small_sphere_in_water_um2_per_um3": {"400 to 700 nm": 21, "700 to 1350 nm": 5.5}, "mean_interband_ε2_from_800_to_2500_nm": 43}, "structure": {"cell": {"a": 4.721, "c": 4.34}, "sites": [["Ru", "2c", "1/3", "2/3", 0.25], ["O", "6g", 0.35, 0, 0]], "relaxed_in": "r²SCAN", "starting_structure": "a calculated one from the Alexandria database"}, "ground_state": {"method": "r²SCAN", "program": "dft", "energy_above_hull_meV_per_atom": 79, "magnetic_order": "none"}, "notes_on_the_results": {"notes": ["The free electrons' plasma energy is 2.41 eV (2.0 across c and 3.1 along c). The plasmon is given for light polarised along c, where the crystal conducts best. That polarisation's ε₁ first rises through zero at 0.21 eV, but with an ε₂ of 282 that is too damped to count as a plasmon. The lowest zero that is sharp, or has little loss, is the plasmon at 4.09 eV. By axis, the lowest plasmons are: 4.18 eV (a zero at 0.15 eV is too damped) across c and 4.09 eV (a zero at 0.21 eV is too damped) along c.", "Up to 8 eV, the mean ε₂ of the transitions between bands has local peaks of 3.4 at 4.6 eV and 8.4 at 6.6 eV. For light polarised along c, the ε₂ of the transitions between bands is already over 1 at 0.3 eV, the lowest energy that is looked at, so no onset is given. It is over 1 at the plasmon, so no clear window, in which it would stay under 1, opens there.", "Between 0.5 and 5 eV, a small sphere of it in water absorbs with its most prominent peak at 3.80 eV, where its cross-section for each volume is 135 μm² per μm³ and ε is −2.7 + 2.7i for the polarisation that absorbs most. The sphere's plasmon needs ε₁ near −3.5 and a small ε₂.", "From 0.3 eV, the lowest energy that is looked at, to 0.88 eV, ε₁ is negative for one polarisation and positive for another, and that is the widest of several such stretches. But to count as hyperbolic it has to be larger in size than ε₂ in both, and no such range is 0.05 eV wide. Within that stretch it comes nearest at 0.68 eV, where ε is 19 + 53i across c and −36 + 66i along c."]}, "run_times": {"this_property": ["r²SCAN single point with independent-particle optics (8 atoms, 810 k-points, 39 empty bands): 17 min on 4 vCPUs (AMD EPYC)."]}}